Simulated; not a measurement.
{"property": "the formation energy and dipole of a step, from a vicinal face", "crystal": "CoSi₂, in the fluorite structure", "terrace": "(111)", "step": "the B step (close-packed, with a triangular microfacet)", "vicinal_face": "(221)", "PBEsol_sizes_ang": {"terraces' width": 10.85, "step's period": 3.76, "step's height": 3.07}, "series": ["The B step (close-packed, with a triangular microfacet) on CoSi₂(111), by the terraces' width", "The B step (close-packed, with a triangular microfacet) between (111) terraces, on the (221) faces of fluorite crystals, by the crystal"], "method": "Plane-wave PAW DFT in VASP 6.6.1, in r²SCAN+rVV10, PBEsol, RPBE and LDA, with the datasets Si and Co (made for PBE), a cutoff of 400 eV and 0.3 eV of first-order Methfessel–Paxton smearing, from which the energies are extrapolated to none. In rVV10, b is 11.95. PBEsol relaxed the atoms, keeping their symmetry, until no force passed 0.008 eV/Å, with rough real-space projectors and 20 k-points in the whole zone. Each method's energy is a single point on that structure, stretched to the method's own bulk lattice, on 90 k-points in PBEsol and as dense a mesh in the others. Each slab's energy includes a small correction for the truncation of its Ewald sum. The runs have no spin. There is no spin–orbit, zero-point or thermal term. No reconstruction was tried, though some real faces and edges have one.", "definitions": "A vicinal face is a regular staircase of terraces and steps, each one layer high. The step's energy is the face's energy less that of its terraces, for each period or length of step, so it includes the steps' interaction at this spacing. The terraces' part is read from a straight line through the energies of relaxed flat slabs of 3 to 8 layers, whose single points have 867 k-points, at as many Co atoms for the area projected on the terrace. That fit, and the mean that gives the terrace's work function, weight the thicker slabs more. A layer is the three atomic planes Si–Co–Si, and the terrace ends in a whole one. The edge can end at different rows of atoms, and 3 such endings are given, from the lowest in PBEsol up. Each is the one that lacks fewest neighbours for its composition, of those in which each of the layer's planes ends in a whole row. Compositions that are off by 1.5 atoms or more in each period weren't tried, nor edges with a singly bonded atom. No edge with partly filled rows or swapped atoms was tried. An edge with more or less Si has an energy that depends on the chemical potentials. It's given midway between the limits that the pure elements set at 0 K, and at each limit, though other compounds may narrow that range. The dipole is the fall in the work function from the flat terrace's, times the face's area for each period of step and the vacuum's permittivity, and is positive with its positive end outward. Each slab was cut from the bulk crystal with a centre of inversion, so that its two faces are alike, and no atom is held. Lengths are in Å, and atoms are listed from the outermost in. Neighbours are those within 2.76 Å as cut. An atom's move and the mean change in its distances to them are from the slab as cut. Its d centre is the mean energy of its filled d states, relative to the Fermi level.", "known_errors": "This method missed our check against 13 measured step energies, some of which are free energies at high temperature. r²SCAN+rVV10's median error was 17% (PBEsol 11%, LDA 14%, RPBE 41%), within our mark of 20%, but only 61% of clearly different pairs came in the right order, where we asked for 80%. Its eight values on Cu, Ag, Pt and Pb were all within 20%, and two on TiN(100) within 31%. On Nb(110) it was five times the measured value, whose surface probably held oxygen. Its dipoles were 28% under the measured one on Cu(111), and 76% under on Pt(111). In PBEsol tests, steps' energies on Cu(111), Cu(100), Ru(0001), Mo(110) and Ir(111) stayed within ±1.5% in slabs 16 to 24 Å thick. Al's were up to 17% higher at 18 Å than at 24 Å with a denser k-mesh and wider smearing, and their dipoles were up to 3.5 times as large, or of the other sign. From 24 to 36 Å, four of Al's then stayed within ±3%, though their dipoles still moved by 10 to 28%. One on Ir(110) varied by ±9% from 18 to 30 Å, one on Pb(100) by ±10% from 18 to 24 Å, and one on Pb(111) by ±13% from 18 to 36 Å. On wide terraces of Cu and Ag, a k-mesh 1.7 times as dense each way moved them by 1 to 3%. Relaxing in each method moved those on Cu, Ru, Mo and TiN(100) by at most 0.5%. None of 13 steps found a lower structure when shaken in a cell twice as long.", "endings": [{"ending": "the first, in which the atom with fewest neighbours is Co, with 6, and each period has no excess of either element", "step_energy_meV_per_period": {"r²SCAN+rVV10": 674, "PBEsol": 648, "RPBE": 518, "LDA": 688}, "step_energy_meV_per_ang": {"r²SCAN+rVV10": 179.7, "PBEsol": 172.6, "RPBE": 136.0, "LDA": 183.9}, "agreement": "The methods agree on its sign, and their range is 27% of their mean.", "changes_in_PBEsol's_energy_per_period_in_numerical_checks": {"a slab about 13 Å thick in place of 18": "-46 meV (7%)", "a k-mesh about 1.25 times as coarse each way": "+2 meV (0%)", "the two flat slabs of the nearest thicknesses in place of the line through all": "-32 meV (5%)"}, "trial_with_spin": "In r²SCAN+rVV10, on the relaxation's k-mesh and begun with 1 μB on each transition-metal atom, the thinner slab kept no moment over 0.05 μB.", "vicinal_face's_surface_energy_J_per_m2": {"r²SCAN+rVV10": 2.137, "PBEsol": 1.93, "RPBE": 1.488, "LDA": 2.016}, "vicinal_face's_work_function_eV": {"r²SCAN+rVV10": 5.12, "PBEsol": 5.01, "RPBE": 4.85, "LDA": 5.17}, "step_dipole_debye_per_period": {"r²SCAN+rVV10": 0.185, "PBEsol": 0.135, "RPBE": 0.154, "LDA": 0.116}, "change_in_PBEsol's_dipole_on_the_thinner_slab": "+0.045 debye (33%)", "in_PBEsol": {"missing_neighbours_per_period_beyond_the_terraces'": 1.33, "fall_in_the_step's_energy_by_relaxation_meV_per_period": 29, "slab": {"face": "(221)", "atoms": {"Si": 40, "Co": 20}, "thickness_in_the_terrace's_layers": 6.0, "cell_ang": [[3.757, 0.0, 0.0], [0.0, 11.271, 0.0], [0.0, 0.0, 29.7]], "upper_face's_atoms_that_lack_neighbours": ["Si at 0.94 5.95 23.58; 6 neighbours; moved by +0.00 +0.01 -0.13; bonds -1.9%", "Co at 2.82 7.26 23.25; 6 neighbours; moved by +0.00 +0.05 -0.01; bonds -0.3%; d centre -1.94 eV", "Si at 0.94 8.45 22.74; 7 neighbours; moved by +0.00 +0.00 -0.08; bonds -1.1%", "Si at 2.82 2.85 22.72; 6 neighbours; moved by +0.00 +0.03 -0.10; bonds -1.8%", "Co at 0.94 4.07 22.38; 7 neighbours; moved by +0.00 +0.00 +0.00; bonds -0.9%; d centre -2.20 eV", "Si at 0.94 10.96 21.92; 7 neighbours; moved by +0.00 +0.01 -0.01; bonds -0.5%", "Co at 2.82 0.90 21.54; 7 neighbours; moved by +0.00 -0.04 +0.05; bonds -0.2%; d centre -2.13 eV"]}}}, {"ending": "the second, in which the atom with fewest neighbours is Si, with 4, and each period has 1 more Si atom than the crystal and its terraces would have", "step_energy_meV_per_period": {"r²SCAN+rVV10": 1155, "PBEsol": 1179, "RPBE": 1049, "LDA": 1252}, "step_energy_meV_per_ang": {"r²SCAN+rVV10": 307.8, "PBEsol": 313.8, "RPBE": 275.4, "LDA": 334.9}, "agreement": "The methods agree on its sign, and their range is 18% of their mean.", "step_energy_at_the_Co-rich_limit_meV_per_period": {"r²SCAN+rVV10": 1480, "PBEsol": 1617, "RPBE": 1367, "LDA": 1714}, "step_energy_at_the_Si-rich_limit_meV_per_period": {"r²SCAN+rVV10": 831, "PBEsol": 742, "RPBE": 731, "LDA": 790}, "changes_in_PBEsol's_energy_per_period_in_numerical_checks": {"a slab about 13 Å thick in place of 18": "-12 meV (1%)", "a k-mesh about 1.25 times as coarse each way": "+1 meV (0%)", "the two flat slabs of the nearest thicknesses in place of the line through all": "-4 meV (0%)"}, "trial_with_spin": "In r²SCAN+rVV10, on the relaxation's k-mesh and begun with 1 μB on each transition-metal atom, the thinner slab kept no moment over 0.05 μB.", "vicinal_face's_surface_energy_J_per_m2": {"r²SCAN+rVV10": 2.32, "PBEsol": 2.131, "RPBE": 1.683, "LDA": 2.232}, "vicinal_face's_work_function_eV": {"r²SCAN+rVV10": 5.28, "PBEsol": 5.15, "RPBE": 4.99, "LDA": 5.3}, "step_dipole_debye_per_period": {"r²SCAN+rVV10": 0.005, "PBEsol": -0.021, "RPBE": -0.007, "LDA": -0.037}, "change_in_PBEsol's_dipole_on_the_thinner_slab": "+0.035 debye (164%)", "in_PBEsol": {"missing_neighbours_per_period_beyond_the_terraces'": 3.33, "fall_in_the_step's_energy_by_relaxation_meV_per_period": 47, "slab": {"face": "(221)", "atoms": {"Si": 40, "Co": 19}, "thickness_in_the_terrace's_layers": 5.7, "cell_ang": [[3.757, 0.0, 0.0], [0.0, 11.271, 0.0], [0.0, 0.0, 28.8]], "upper_face's_atoms_that_lack_neighbours": ["Si at 1.88 10.04 22.84; 4 neighbours; moved by +0.00 +0.02 +0.03; bonds -1.5%", "Si at 0.00 4.38 22.67; 6 neighbours; moved by +0.00 -0.01 -0.15; bonds -2.0%", "Co at 1.88 5.67 22.39; 6 neighbours; moved by +0.00 +0.04 +0.02; bonds -0.1%; d centre -1.93 eV", "Si at 0.00 6.90 21.91; 7 neighbours; moved by +0.00 +0.02 -0.02; bonds -1.2%", "Si at 1.88 1.23 21.89; 7 neighbours; moved by +0.00 -0.02 -0.04; bonds -0.3%", "Co at 0.00 2.46 21.49; 7 neighbours; moved by +0.00 -0.05 +0.00; bonds -0.3%; d centre -2.18 eV", "Si at 0.00 9.35 21.18; 9 neighbours; moved by +0.00 -0.04 +0.14; bonds +0.6%"]}}}, {"ending": "the third, in which the atom with fewest neighbours is Co, with 4, and each period has 1 fewer Si atom than the crystal and its terraces would have", "step_energy_meV_per_period": {"r²SCAN+rVV10": 1564, "PBEsol": 1580, "RPBE": 1177, "LDA": 1683}, "step_energy_meV_per_ang": {"r²SCAN+rVV10": 416.9, "PBEsol": 420.5, "RPBE": 309.2, "LDA": 450.1}, "agreement": "The methods agree on its sign, and their range is 34% of their mean.", "step_energy_at_the_Co-rich_limit_meV_per_period": {"r²SCAN+rVV10": 1240, "PBEsol": 1142, "RPBE": 859, "LDA": 1221}, "step_energy_at_the_Si-rich_limit_meV_per_period": {"r²SCAN+rVV10": 1889, "PBEsol": 2018, "RPBE": 1495, "LDA": 2144}, "changes_in_PBEsol's_energy_per_period_in_numerical_checks": {"a slab about 13 Å thick in place of 18": "-9 meV (1%)", "a k-mesh about 1.25 times as coarse each way": "+1 meV (0%)", "the two flat slabs of the nearest thicknesses in place of the line through all": "-32 meV (2%)"}, "trial_with_spin": "In r²SCAN+rVV10, on the relaxation's k-mesh and begun with 1 μB on each transition-metal atom, the thinner slab kept up to 0.40 μB on an atom, and changed in energy by -6 meV for each period of step, with its terrace and all that lies beneath.", "vicinal_face's_surface_energy_J_per_m2": {"r²SCAN+rVV10": 2.475, "PBEsol": 2.283, "RPBE": 1.731, "LDA": 2.396}, "vicinal_face's_work_function_eV": {"r²SCAN+rVV10": 4.77, "PBEsol": 4.72, "RPBE": 4.52, "LDA": 4.91}, "step_dipole_debye_per_period": {"r²SCAN+rVV10": 0.583, "PBEsol": 0.467, "RPBE": 0.541, "LDA": 0.399}, "change_in_PBEsol's_dipole_on_the_thinner_slab": "+0.045 debye (10%)", "in_PBEsol": {"missing_neighbours_per_period_beyond_the_terraces'": 3.33, "fall_in_the_step's_energy_by_relaxation_meV_per_period": 113, "slab": {"face": "(221)", "atoms": {"Si": 38, "Co": 20}, "thickness_in_the_terrace's_layers": 6.0, "cell_ang": [[3.757, 0.0, 0.0], [0.0, 11.271, 0.0], [0.0, 0.0, 28.8]], "upper_face's_atoms_that_lack_neighbours": ["Co at 2.82 7.01 22.73; 4 neighbours; moved by +0.00 -0.19 -0.08; bonds -3.3%; d centre -1.69 eV", "Si at 0.94 8.11 22.30; 6 neighbours; moved by +0.00 -0.34 -0.07; bonds -0.5%", "Si at 2.82 2.82 22.27; 6 neighbours; moved by +0.00 +0.00 -0.10; bonds -1.6%", "Co at 0.94 4.16 21.97; 6 neighbours; moved by +0.00 +0.09 +0.04; bonds +0.4%; d centre -1.95 eV", "Si at 0.94 10.99 21.42; 7 neighbours; moved by +0.00 +0.04 -0.06; bonds +0.7%", "Si at 2.82 5.29 21.37; 8 neighbours; moved by +0.00 -0.03 -0.11; bonds -2.3%", "Co at 2.82 0.93 21.08; 7 neighbours; moved by +0.00 -0.01 +0.04; bonds -0.5%; d centre -2.23 eV"]}}}], "terrace's_surface_energy_J_per_m2": {"r²SCAN+rVV10": 1.955, "PBEsol": 1.751, "RPBE": 1.348, "LDA": 1.822}, "terrace's_work_function_eV": {"r²SCAN+rVV10": 5.29, "PBEsol": 5.13, "RPBE": 4.99, "LDA": 5.27}, "crystal's_formation_energy_eV_per_formula_unit": {"r²SCAN+rVV10": -1.3, "PBEsol": -1.75, "RPBE": -1.27, "LDA": -1.85}, "bulk_lattices_ang": {"r²SCAN+rVV10": {"a": 5.307}, "PBEsol": {"a": 5.313}, "RPBE": {"a": 5.385}, "LDA": {"a": 5.287}}, "doubts": ["Some of these results are doubtful; see the notes after them."], "notes_on_the_results": {"doubts": ["Of the first ending: The thinner slab moves PBEsol's dipole of 0.135 debye by 0.045, so the dipoles are only rough.", "Of the second ending: The thinner slab moves PBEsol's dipole of -0.021 debye by 0.035, so the dipoles are only rough.", "Of the third ending: In r²SCAN+rVV10, spin lowers the thinner slab by 6 meV for each period of step, so that method's values, which are without spin, aren't of its lowest state. The other methods weren't tried with spin."]}, "run_times": ["r²SCAN+rVV10 fit of a bulk lattice, in VASP, 3 runs (2 to 3 atoms): 133 to 2,502 s each on 16 vCPUs (AMD EPYC, Intel Xeon).", "PBEsol fit of a bulk lattice, in VASP, 3 runs (2 to 3 atoms): 43 to 775 s each on 16 vCPUs (AMD EPYC).", "RPBE fit of a bulk lattice, in VASP, 3 runs (2 to 3 atoms): 58 to 839 s each on 16 vCPUs (AMD EPYC).", "LDA fit of a bulk lattice, in VASP, 3 runs (2 to 3 atoms): 46 to 757 s each on 16 vCPUs (AMD EPYC).", "PBEsol relaxation of a slab, in VASP, 6 runs (41 to 60 atoms): 480 to 1,961 s each on 32 vCPUs (AMD EPYC, Intel Xeon).", "r²SCAN+rVV10 single point of a slab, in VASP, 7 runs (41 to 60 atoms): 312 to 2,637 s each on 32 vCPUs (AMD EPYC, Intel Xeon).", "PBEsol relaxation of a slab, in VASP, 6 runs (9 to 24 atoms): 141 to 1,016 s each on 16 vCPUs (AMD EPYC, Intel Xeon).", "r²SCAN+rVV10 single point of a slab, in VASP, 7 runs (9 to 24 atoms): 230 to 1,472 s each on 16 vCPUs (AMD EPYC, Intel Xeon).", "PBEsol single point of a slab, in VASP, 9 runs (41 to 60 atoms): 560 to 1,810 s each on 32 vCPUs (AMD EPYC, Intel Xeon).", "PBEsol single point of a slab, in VASP, 6 runs (9 to 24 atoms): 120 to 585 s each on 16 vCPUs (AMD EPYC, Intel Xeon).", "RPBE single point of a slab, in VASP, 3 runs (58 to 60 atoms): 1,041 to 1,509 s each on 32 vCPUs (AMD EPYC, Intel Xeon).", "RPBE single point of a slab, in VASP, 6 runs (9 to 24 atoms): 90 to 521 s each on 16 vCPUs (AMD EPYC, Intel Xeon).", "LDA single point of a slab, in VASP, 3 runs (58 to 60 atoms): 863 to 1,900 s each on 32 vCPUs (AMD EPYC).", "LDA single point of a slab, in VASP, 6 runs (9 to 24 atoms): 70 to 552 s each on 16 vCPUs (AMD EPYC, Intel Xeon)."]}